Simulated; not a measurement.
{"formula": "Cr4Al13Ge4", "space_group": "F-43m", "property": "a calculation that gave no result", "of": {"calculation": "magnetocrystalline anisotropy", "settings": {"functional": "r2SCAN", "self-consistent": false}}, "method": {"name": "magnetocrystalline anisotropy, for the crystal as relaxed in r²SCAN", "program": "dft"}, "notes": ["The remaining notes are on the crystal's structure and ground state.", "r²SCAN puts the magnetic metals Cr, Fe and Co too low in energy beside many of their compounds, so one that has been made can seem unstable, most of all where that element is among its competing phases.", "r²SCAN can give a metal moments that are too large, or that the real one lacks, and can choose the wrong order."], "structure": {"cell": {"a": 10.975}, "sites": [["Cr", "16e", 0.3433, 0.3433, 0.3433], ["Al", "4a", 0, 0, 0], ["Al", "24f", 0.3139, 0, 0], ["Al", "24g", 0.5606, 0.25, 0.25], ["Ge", "16e", 0.1255, 0.1255, 0.1255]], "relaxed_in": "r²SCAN", "starting_structure": "a guess, made by putting other elements into another crystal's structure, and relaxing or resizing it with learned potentials"}, "ground_state": {"method": "r²SCAN", "program": "dft", "energy_above_hull_meV_per_atom": 103, "magnetic_order": "ferromagnetic"}, "notes_on_the_results": {"notes": ["It gave no orbital moments. Spin–orbit coupling is added to the collinear state by second variation. In r²SCAN the spin moments within atomic spheres are Cr 0.66 μB. The net spin moment gives μ₀M = 0.09 T. The crystal and its order are cubic, so to second order in the coupling no direction is favoured. The fourth-order constant that is left isn't calculated. In a metal it is usually some hundredths of a MJ/m³, but can be much more where an atom has a large orbital moment. Orbital moments within atomic spheres are all under 0.002 μB. The finest k-mesh has 125 points, with 181 empty bands and a smearing of 0.1 eV."]}, "run_times": {"this_calculation": ["r²SCAN single point with force-theorem magnetic anisotropy (21 atoms, 5×5×5 k-mesh, spin-polarised): 44 s on 16 vCPUs (AMD EPYC)."]}}